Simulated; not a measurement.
{"property": "hyperfine couplings of a paramagnetic defect, as ESR and ENDOR would see them", "host": "monoclinic HfO₂", "formula": "HfO2", "defect": "Al on a site of Hf next to an interstitial F", "symbol": "Al_Hf–F_i", "charge": -1, "spin_S": "1/2", "method": "Every coupling is calculated by DFT, and not measured, in the plane-wave PAW program VASP 6.6.1 (a patched build), with the tensors as in Szász, Hornos, Marsman and Gali (Phys. Rev. B 88, 075202). Each is under its method's name: the screened hybrid HSE06; DD-PBE0, an unscreened hybrid with a share of 1/ε∞ = 0.22 of exact exchange (with ε∞ from r²SCAN in our DFT code); the meta-GGA r²SCAN; or the GGA PBEsol. With less exact exchange a trapped carrier tends to spread further. The cell has 144 sites, on r²SCAN's lattice from our DFT code, with the Γ point alone, a cutoff of 400 eV and the PAW files Al_GW, F, Hf_sv and O. The starting structure and the spin came from an earlier search over sites, shapes and spins, in r²SCAN and HSE06 in our DFT code. HSE06 relaxed it at that spin, aiming at forces under 0.05 eV/Å. Each method was then made self-consistent at that one structure and spin, from HSE06's orbitals. The contact term includes VASP's perturbative term for the core's polarisation at F and O, which VASP finds with a GGA's potential in every method. It leaves out the frozen core's polarisation at Al and Hf. No quadrupole coupling is given for Hf, as the field gradient there depends too much on the PAW file or on spin–orbit coupling. The calculation is scalar-relativistic, with no spin–orbit coupling, and so has no g shift and no orbital term. It has no vibrations either. Nuclear spins, moments and abundances are from EasySpin's table, after Stone (IAEA INDC(NDS)-0658 and 0650).", "lab_check": "For nuclei other than transition-metal guests' own, the method passed its check against 73 measured couplings of 45 centres: HSE06's median error in a coupling's size was 7%, with 65 within 30%. DD-PBE0's was 7%, r²SCAN's 10% and PBEsol's 19%. HSE06's median error in 16 measured quadrupole couplings' sizes was 8%, and 58 of 71 centres had the point group of their source's model. Signs weren't checked, and many of the measured values were read from abstracts or from others' tables. Another 8 measured centres have no finished calculation.", "known_error": "In tests in HSE06 on a few centres, the largest coupling of the atom with the most spin changed by up to 7% in a cell twice as large (5 centres, in SiC, AlN, Si₃N₄ and HfO₂), by up to 3% with a higher cutoff and finer grids (9 centres), and by under 1% when relaxed further (10). In the first two of those tests, weaker couplings changed by up to 11% and 6%. All of those were at the Γ point. For five more centres in smaller cells of InGaZnO₄, In₂O₃ and ZnO, three of them at a mean-value point, the higher cutoff and finer grids changed none by over 4%. In narrower gaps the spin reaches further, and the errors are larger: for Se⁺ in Si, in PBEsol, 512 sites on a mesh changed the nearest Si's coupling by about 20%, and a weaker one by over a factor of two. Each PAW file was tested on a few small radicals or free ions, against all-electron X2C in PySCF in the same functional, with the coupling's operator by our own code. Each isotope below has VASP's error in a for the worst test with s-like spin, and for the worst with pure p or d spin, whose a comes from polarisation alone, where there was such a test. Those errors are percentages of the all-electron HSE06 value, and a positive one lies on the side away from zero. With p or d spin, much of r²SCAN's and PBEsol's difference from HSE06 in a is this error in the core's treatment, so b and the atoms' spins compare the functionals more fairly. The field gradients weren't tested in that way. Quadrupole couplings of B, Zn, Ga, Ge and In may be somewhat off. Searching 61 defects again, with three times the random moves, found a lower state at 7 of their 183 stable charges (4%).", "definitions": "Couplings are for H = S·A·I, with the state's whole spin S, and include the sign of the isotope's magnetic moment. The isotropic part a is the contact term. The axial part b is half of the dipolar principal value of largest size, so an axial tensor has a + 2b along its axis and a − b across it. At g = 2, 28.0 MHz splits a line by 1 mT. Vzz is the electric field gradient's principal value of largest size, and η is |Vxx − Vyy|/|Vzz|. In the methods other than HSE06, b and Vzz are from the principal values whose axes lie nearest to HSE06's. An atom's spin is the net spin, in electrons, of all the space that is nearer to it than to any other atom, so a vacancy's is shared among its neighbours. The parts by angular momentum are those within its PAW sphere, which misses much of a diffuse orbital and can take in some of a neighbour's. Places are in Å from the defect's middle. They and the axes are in the Cartesian frame of the primitive cell below. A small v is a vacancy.", "notes": ["In the search this charge was never the lowest, at any Fermi level in the gap, so it would be seen only out of equilibrium, as after light or irradiation.", "The quadrupole coupling of Al may be somewhat too small, through its PAW file."], "structure_in_HSE06": {"in_words": "One O lies between the sites, with 4 O at 2.07 to 2.65 Å, 3 Hf at 2.19 to 2.24 Å and 1 F at 2.36 Å. One F lies between the sites, with 3 Hf at 2.12 to 2.66 Å, 6 O at 2.36 to 2.67 Å and 1 Al at 2.64 Å. One Al lies 0.31 Å from a 7-fold site of Hf, with 5 O at 1.83 to 2.13 Å. A 3-fold site of O is empty, 1.47 Å from the O, 1.09 Å from the F and 2.39 Å from the Al. A host's atom between the sites, with an empty site beside it, has sometimes just swung aside, with its bonds whole.", "atoms_as_element_x_y_z_spin": ["O -0.23 -0.40 1.67 0.62", "F 0.69 0.89 -0.08 0.00", "Al -0.58 -0.54 -1.90 0.00", "O 0.54 0.78 -2.49 0.00", "Hf 1.67 -0.95 0.62 0.00", "O 0.88 -1.52 -1.22 0.00", "O -1.26 -1.95 -2.95 0.00", "O -1.82 0.36 -0.71 0.00", "Hf -0.99 1.56 1.04 -0.01", "O -0.37 1.12 3.06 0.35", "O -1.78 0.49 -3.32 0.00", "Hf -1.41 -0.62 3.54 -0.01", "O 3.02 0.53 -0.64 0.00", "O 0.62 2.81 1.44 0.00", "O 0.72 -2.66 1.25 0.03", "O -2.65 0.50 1.92 0.00", "O -1.80 -2.29 -0.32 0.00", "O -2.18 -2.10 2.25 0.00", "Hf 2.18 1.93 -2.02 0.00", "O 0.25 -1.74 3.95 0.00", "O 2.48 0.51 1.99 0.00", "O 1.07 3.47 -1.28 0.00"]}, "spin_on_all_atoms_by_element": {"HSE06": {"Al": 0.0, "F": 0.0, "Hf": -0.03, "O": 1.03}, "DD-PBE0": {"Al": 0.0, "F": 0.0, "Hf": -0.03, "O": 1.03}, "r²SCAN": {"Al": 0.0, "F": 0.0, "Hf": -0.03, "O": 1.03}, "PBEsol": {"Al": 0.0, "F": 0.0, "Hf": -0.02, "O": 1.02}}, "isotopes": {"¹⁷O": {"I": "5/2", "γ/2π_MHz/T": -5.774, "Q_barn": -0.0256, "natural_abundance_percent": 0.038, "tests_on_radicals": {"with s-like spin": {"all_electron_a_in_HSE06_MHz": -275, "VASP's_error_percent": {"HSE06": 3, "r²SCAN": 15, "PBEsol": 6}}, "with pure p spin": {"all_electron_a_in_HSE06_MHz": -58.8, "VASP's_error_percent": {"HSE06": 5, "r²SCAN": 69, "PBEsol": 19}}, "VASP's_error_in_b_in_HSE06_percent": 2}}, "¹⁹F": {"I": "1/2", "γ/2π_MHz/T": 40.078, "natural_abundance_percent": 100.0, "tests_on_radicals": {"with s-like spin": {"all_electron_a_in_HSE06_MHz": 999, "VASP's_error_percent": {"HSE06": -1, "r²SCAN": 7, "PBEsol": 0}}, "with pure p spin": {"all_electron_a_in_HSE06_MHz": 153, "VASP's_error_percent": {"HSE06": 32, "r²SCAN": 205, "PBEsol": 59}}, "VASP's_error_in_b_in_HSE06_percent": 1}}, "²⁷Al": {"I": "5/2", "γ/2π_MHz/T": 11.103, "Q_barn": 0.1466, "natural_abundance_percent": 100.0, "tests_on_radicals": {"with s-like spin": {"all_electron_a_in_HSE06_MHz": 640, "VASP's_error_percent": {"HSE06": -1, "r²SCAN": -5, "PBEsol": 0}}, "with pure p spin": {"all_electron_a_in_HSE06_MHz": -118, "VASP's_error_percent": {"HSE06": 4, "r²SCAN": 11, "PBEsol": -4}}, "VASP's_error_in_b_in_HSE06_percent": 0}}, "¹⁷⁷Hf": {"I": "7/2", "γ/2π_MHz/T": 1.728, "Q_barn": 3.37, "natural_abundance_percent": 18.6, "tests_on_radicals": {"with pure d spin": "none", "with s-like spin": {"all_electron_a_in_HSE06_MHz": 511, "VASP's_error_percent": {"HSE06": 10, "r²SCAN": 10, "PBEsol": 12}}, "VASP's_error_in_b_in_HSE06_percent": -7}}}, "about_the_shells": "No symmetry was imposed on the runs. The approximate point group has those of the crystal's operations that keep the nearby atoms within 0.07 Å (0.2 Å in a flexible network, if its bonds match), and the main spins and their couplings within 15%, in HSE06 or on a mesh if one was run. Spins and tensors are averaged over it, since the supercell and its k-point often have less symmetry than the defect. Where they split like nuclei by more than that, the group found is too low. A shell is the nuclei of one element that lie about as far from the defect's middle and whose principal values match within about 5% of the largest, by symmetry or by chance. Its values are their mean, and its place, neighbours and axis are those of one of them. Only the defect's own atoms, those with the most spin and the most strongly coupled are given, and none that lies nearly as close to the defect's image in the next cell. The values are for one frozen structure, whose spin can be gathered on fewer atoms than ESR finds. A real centre that hops or tunnels between like distortions shows their average, and one on another of the host's sites may differ.", "approximate_point_group": "C1", "shells": [{"nucleus": "¹⁷O", "count": 1, "role": "the defect's own and the one with the most spin in HSE06", "place_Å": "-0.23 -0.40 1.67", "neighbours": "1 O at 2.07 Å, 3 Hf at 2.19 to 2.24 Å and 1 F at 2.36 Å", "spin_on_each_atom": {"HSE06": 0.618, "DD-PBE0": 0.61, "r²SCAN": 0.586, "PBEsol": 0.534}, "spin_in_its_sphere_in_HSE06": {"s": 0.011, "p": 0.525}, "isotropic_a_MHz": {"HSE06": -56.2, "DD-PBE0": -53.1, "r²SCAN": -88.4, "PBEsol": -36.2}, "core's_part_of_a_in_HSE06_MHz": 85.9, "axial_b_MHz": {"HSE06": -99.0, "DD-PBE0": -97.8, "r²SCAN": -94.4, "PBEsol": -83.6}, "principal_values_in_HSE06_MHz": [-254, 43.2, 42.5], "axis_of_b_in_HSE06": "0.23 0.75 0.62", "quadrupole_coupling_eQVzz/h_MHz": {"HSE06": -9.32, "DD-PBE0": -9.17, "r²SCAN": -8.62, "PBEsol": -7.41}, "η_in_HSE06": 0.16}, {"nucleus": "¹⁹F", "count": 1, "role": "the defect's own", "place_Å": "0.69 0.89 -0.08", "from_the_nearest_atom_with_the_most_spin_Å": 2.36, "neighbours": "3 Hf at 2.12 to 2.66 Å and 3 O at 2.36 to 2.42 Å", "spin_on_each_atom": {"HSE06": 0.0, "DD-PBE0": 0.0, "r²SCAN": 0.001, "PBEsol": 0.002}, "spin_in_its_sphere_in_HSE06": {"p": 0.001}, "isotropic_a_MHz": {"HSE06": -8.08, "DD-PBE0": -7.78, "r²SCAN": -8.35, "PBEsol": -6.77}, "core's_part_of_a_in_HSE06_MHz": -1.16, "axial_b_MHz": {"HSE06": 2.95, "DD-PBE0": 3.05, "r²SCAN": 3.75, "PBEsol": 4.8}, "principal_values_in_HSE06_MHz": [-13.8, -8.2, -2.19]}, {"nucleus": "²⁷Al", "count": 1, "role": "the defect's own", "place_Å": "-0.58 -0.54 -1.90", "from_the_nearest_atom_with_the_most_spin_Å": 3.58, "neighbours": "5 O at 1.83 to 2.13 Å", "spin_on_each_atom": {"HSE06": 0.0, "DD-PBE0": 0.0, "r²SCAN": 0.0, "PBEsol": 0.0}, "isotropic_a_MHz": {"HSE06": -0.17, "DD-PBE0": -0.15, "r²SCAN": -0.18, "PBEsol": -0.23}, "axial_b_MHz": {"HSE06": 0.32, "DD-PBE0": 0.32, "r²SCAN": 0.31, "PBEsol": 0.29}, "principal_values_in_HSE06_MHz": [-0.51, 0.47, -0.47], "axis_of_b_in_HSE06": "0.11 0.02 0.99", "quadrupole_coupling_eQVzz/h_MHz": {"HSE06": 7.03, "DD-PBE0": 7.01, "r²SCAN": 6.74, "PBEsol": 6.88}, "η_in_HSE06": 0.34}, {"nucleus": "¹⁷O", "count": 1, "place_Å": "-0.37 1.12 3.06", "from_the_nearest_atom_with_the_most_spin_Å": 2.07, "neighbours": "1 O at 2.07 Å and 3 Hf at 2.08 to 2.16 Å", "spin_on_each_atom": {"HSE06": 0.354, "DD-PBE0": 0.356, "r²SCAN": 0.356, "PBEsol": 0.358}, "spin_in_its_sphere_in_HSE06": {"s": 0.009, "p": 0.309}, "isotropic_a_MHz": {"HSE06": -53.1, "DD-PBE0": -50.2, "r²SCAN": -68.2, "PBEsol": -34.7}, "core's_part_of_a_in_HSE06_MHz": 51.7, "axial_b_MHz": {"HSE06": -60.0, "DD-PBE0": -60.2, "r²SCAN": -59.9, "PBEsol": -57.8}, "principal_values_in_HSE06_MHz": [-173, 7.21, 6.7], "axis_of_b_in_HSE06": "-0.26 0.71 0.65", "quadrupole_coupling_eQVzz/h_MHz": {"HSE06": -3.93, "DD-PBE0": -3.98, "r²SCAN": -3.97, "PBEsol": -3.96}, "η_in_HSE06": 0.33}, {"nucleus": "¹⁷⁷Hf", "count": 1, "place_Å": "-0.99 1.56 1.04", "from_the_nearest_atom_with_the_most_spin_Å": 2.19, "neighbours": "7 O at 2.08 to 2.28 Å and 1 F at 2.12 Å", "spin_on_each_atom": {"HSE06": -0.013, "DD-PBE0": -0.013, "r²SCAN": -0.012, "PBEsol": -0.009}, "spin_in_its_sphere_in_HSE06": {"s": -0.001, "p": -0.001, "d": -0.012}, "isotropic_a_MHz": {"HSE06": -22.6, "DD-PBE0": -21.9, "r²SCAN": -20.5, "PBEsol": -16.8}, "axial_b_MHz": {"HSE06": -0.94, "DD-PBE0": -0.91, "r²SCAN": -0.89, "PBEsol": -0.72}, "principal_values_in_HSE06_MHz": [-24.5, -21.9, -21.5], "axis_of_b_in_HSE06": "0.45 -0.51 0.74"}, {"nucleus": "¹⁷⁷Hf", "count": 1, "place_Å": "-1.41 -0.62 3.54", "from_the_nearest_atom_with_the_most_spin_Å": 2.22, "neighbours": "8 O at 2.04 to 2.33 Å", "spin_on_each_atom": {"HSE06": -0.013, "DD-PBE0": -0.013, "r²SCAN": -0.012, "PBEsol": -0.01}, "spin_in_its_sphere_in_HSE06": {"s": -0.001, "p": -0.001, "d": -0.013}, "isotropic_a_MHz": {"HSE06": -21.9, "DD-PBE0": -21.2, "r²SCAN": -20.6, "PBEsol": -17.0}, "axial_b_MHz": {"HSE06": -0.56, "DD-PBE0": -0.54, "r²SCAN": -0.55, "PBEsol": -0.46}, "principal_values_in_HSE06_MHz": [-23.0, -21.7, -20.9], "axis_of_b_in_HSE06": "-0.68 -0.17 0.71"}, {"nucleus": "¹⁷O", "count": 1, "place_Å": "0.72 -2.66 1.25", "from_the_nearest_atom_with_the_most_spin_Å": 2.49, "neighbours": "3 Hf at 2.06 to 2.13 Å", "spin_on_each_atom": {"HSE06": 0.032, "DD-PBE0": 0.034, "r²SCAN": 0.041, "PBEsol": 0.051}, "spin_in_its_sphere_in_HSE06": {"s": 0.001, "p": 0.029}, "isotropic_a_MHz": {"HSE06": -6.55, "DD-PBE0": -6.31, "r²SCAN": -8.55, "PBEsol": -4.63}, "core's_part_of_a_in_HSE06_MHz": 4.8, "axial_b_MHz": {"HSE06": -6.03, "DD-PBE0": -6.19, "r²SCAN": -7.39, "PBEsol": -8.37}, "principal_values_in_HSE06_MHz": [-18.6, -0.59, -0.46], "axis_of_b_in_HSE06": "-0.60 0.79 0.07", "quadrupole_coupling_eQVzz/h_MHz": {"HSE06": -1.08, "DD-PBE0": -1.04, "r²SCAN": -0.9, "PBEsol": -0.78}, "η_in_HSE06": 0.97}, {"nucleus": "¹⁷⁷Hf", "count": 1, "place_Å": "1.67 -0.95 0.62", "from_the_nearest_atom_with_the_most_spin_Å": 2.24, "neighbours": "7 O at 2.06 to 2.36 Å and 1 F at 2.20 Å", "spin_on_each_atom": {"HSE06": -0.002, "DD-PBE0": -0.002, "r²SCAN": -0.003, "PBEsol": 0.0}, "spin_in_its_sphere_in_HSE06": {"d": -0.003}, "isotropic_a_MHz": {"HSE06": -11.3, "DD-PBE0": -11.0, "r²SCAN": -12.4, "PBEsol": -10.3}, "axial_b_MHz": {"HSE06": 0.56, "DD-PBE0": 0.56, "r²SCAN": 0.55, "PBEsol": 0.59}, "principal_values_in_HSE06_MHz": [-12.3, -11.5, -10.2], "axis_of_b_in_HSE06": "0.83 -0.29 0.47"}], "agreement_between_methods": {"about": "Each is against HSE06. The overlap is 1 − Σ|s − s′|/Σ(|s| + |s′|) over all atoms, and is 1 where their spins are the same. The counts and the mean are over the shells above that have a principal value of 5 MHz or more in HSE06, and the mean is of the changes' sizes, in the principal value whose axis lies nearest to that of HSE06's largest. DD-PBE0 has nearly HSE06's share of exact exchange in this host, so their agreement is little test.", "DD-PBE0": {"overlap_of_the_atoms'_spins": 0.99, "shells_with_the_same_sign_of_a": "7 of 7", "same_strongest_shell": true, "mean_change_in_the_largest_principal_value_percent": 2}, "r²SCAN": {"overlap_of_the_atoms'_spins": 0.97, "shells_with_the_same_sign_of_a": "7 of 7", "same_strongest_shell": true, "mean_change_in_the_largest_principal_value_percent": 10}, "PBEsol": {"overlap_of_the_atoms'_spins": 0.92, "shells_with_the_same_sign_of_a": "7 of 7", "same_strongest_shell": true, "mean_change_in_the_largest_principal_value_percent": 15}}, "host_crystal": {"space_group": "P2_1/c", "primitive_cell_Å": ["5.1136 0.0000 -0.0068", "0.0000 5.1816 0.0000", "-0.8647 0.0000 5.2237"], "supercell_matrix": [[-1, 2, -1], [1, 2, 1], [2, -1, -1]], "nearest_image_Å": 12.4}, "run_times": ["a rough start in PBEsol or PBEsol+U, an HSE06 relaxation, and the couplings in HSE06 and then in the three other methods, in VASP (145 atoms): 5,884 s on 16 vCPUs (AMD EPYC)."]}